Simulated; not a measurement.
{"formula": "Zr6NiAl2", "space_group": "P-62m", "property": "surface energy and work function", "of": {"face": "(1 0 -1 0)", "termination": "Zr, with Al at 0.47 Å beneath it as cut"}, "method": {"name": "r²SCAN on a slab", "program": "dft", "known_error": "In our r²SCAN tests, work functions were 0.2 eV too low on average and up to 0.7 (37 faces of 16 crystals), and five elements' mean surface energies within 21% of measurement; compounds' are untested."}, "notes": ["The surface stress is rough: in our test on one face of a metal, it went from 0.8 to 1.9 N/m with the mesh and the thickness.", "The cut breaks 22.5 Zr–Al (2.94 to 3.01 Å) and 15.0 Zr–Zr (3.21 Å) bonds per nm², for the two new faces together.", "The slab is bare and stoichiometric. A learned potential (PET-OMat) chose its cut and starting positions, from which r²SCAN relaxed it. A reconstruction may have been missed, and no other thickness was tried."], "values": {"surface_energy_J_per_m2": 1.89, "work_function_eV": 3.89, "tensile_surface_stress_averaged_over_directions_N_per_m": 2.0, "outer_atoms_move_out_from_slab_middle_A": {"Zr": -0.1}}, "structure": {"cell": {"a": 7.92, "c": 3.363}, "sites": [["Zr", "3f", 0.4023, 0, 0], ["Zr", "3g", 0.7471, 0, 0.5], ["Ni", "1a", 0, 0, 0], ["Al", "2d", "1/3", "2/3", 0.5]], "relaxed_in": "r²SCAN", "starting_structure": "a calculated one from the Materials Project", "slab": {"atoms": 18, "thickness_A": 13.7, "surface_cell": {"a": 3.36, "b": 7.92, "gamma": 90.0}}}, "ground_state": {"method": "r²SCAN", "program": "dft", "energy_above_hull_meV_per_atom": 6, "magnetic_order": "none"}, "run_times": {"this_property": ["The learned potential PET-OMat, first guess at the structure, which DFT may not use (9 atoms): 7 s on 4 vCPUs (Intel Xeon).", "The learned potential PET-OMat, screening and relaxations of candidate slabs, 3 runs (at most 112 atoms): from 31 s (1 face) to 2.6 min (8 faces) on 16 vCPUs, summing to 3.8 min.", "r²SCAN relaxation in a fixed cell, 3 runs (cell with vacuum, 6 steps): from 38 s (36 atoms, 25 k-points) to 1.8 min (27 atoms, 33 k-points) on 16 vCPUs (Intel Xeon), summing to 3.1 min.", "r²SCAN single point, 3 runs (cell with vacuum): from 26 s (36 atoms, 49 k-points) to 2.3 min (27 atoms, 68 k-points) on 16 vCPUs, summing to 3.5 min.", "r²SCAN single point, 3 runs (9 atoms): from 50 s (980 k-points) to 2.4 min (1,190 k-points) on 4 vCPUs (Intel Xeon), summing to 5.5 min.", "Together these used 3.1 vCPU-hours.", "These runs were for 3 cuts of its faces together."]}}